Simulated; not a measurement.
{"formula": "CsRuHBr6", "space_group": "P-1", "property": "refractive index and optical absorption", "method": {"name": "r²SCAN+rVV10 by independent particles, moved to HSE06's gap, without excitons, local fields, phonons or spin–orbit coupling", "program": "dft", "known_error": "We have no test on magnets, and in our tests on 54 other crystals with direct gaps over 1.2 eV, it missed the refractive index measured below the gap by 3% on average."}, "notes": ["The onsets share the error of HSE06's gap. In our one test on a magnet of a 4d or 5d metal HSE06's gap was about 2 eV wider than the measured one, and in 44 magnetic insulators of 3d metals it missed by 0.7 eV on average.", "The remaining notes are on the crystal's structure and ground state.", "Without a U, the gap in r²SCAN+rVV10 of a compound with moments on an open d shell can be several times too narrow.", "r²SCAN+rVV10 can choose the wrong magnetic order, or give one to a crystal that really has none."], "caution": "Some of these results are doubtful; see the notes after them.", "values": {"refractive_index_at_long_wavelengths": 2.29, "electronic_permittivity": 5.23, "refractive_index_at_589_nm": 2.86, "refractive_index_at_589_nm_by_polarisation": {"at 33° from b": 2.9, "nearly perpendicular to the bc plane": 2.28, "at 38° from c": 3.6}, "birefringence_at_long_wavelengths": 0.395, "birefringence_at_589_nm": 1.323, "abbe_number": null, "onset_of_direct_absorption_at_1_per_μm_eV": 1.76, "onset_above_band_gap_eV": 0.28, "onset_of_direct_absorption_at_10_per_μm_eV": 2.03, "direct_absorption_at_589_nm_per_μm": 30, "efficiency_of_an_ideal_solar_cell_0.5_μm_thick_by_direct_absorption_percent": 26.3}, "structure": {"cell": {"a": 6.353, "b": 6.831, "c": 6.884, "alpha": 83.61, "beta": 88.37, "gamma": 64.71}, "sites": [["Cs", "1a", 0, 0, 0], ["Ru", "1h", 0.5, 0.5, 0.5], ["H", "1g", 0, 0.5, 0.5], ["Br", "2i", 0.0687, 0.7078, 0.5401], ["Br", "2i", 0.4177, 0.371, 0.2022], ["Br", "2i", 0.4859, 0.1806, 0.7005]], "relaxed_in": "r²SCAN+rVV10", "starting_structure": "a calculated one from the Alexandria database"}, "ground_state": {"method": "r²SCAN+rVV10", "program": "dft", "energy_above_hull_meV_per_atom": 51, "magnetic_order": "antiferromagnetic"}, "notes_on_the_results": {"notes": ["Every transition is moved up by 1.04 eV, which makes the least direct gap 1.48 eV, as in HSE06. That is also its band gap.", "The transition across r²SCAN+rVV10's least direct gap is forbidden or nearly so: its Kane energy 2|p|²/m is under 0.01 eV. No transition at that point up to 3.0 eV higher has a mean Kane energy of 1 eV.", "Some polarisation reaches 1 per μm at 1.54 eV, and at 1.82 eV all of them do, a spread of 0.28 eV. The first polarisation lies at 44° from b and the last at 57° from a, 49° apart. In between, the strongest absorption falls back to 1.5 per μm, at 1.71 eV.", "Up to 8 eV, the mean ε₂, smoothed by 0.1 eV, has peaks of 5.5 at 2.2 eV, 2.8 at 2.8 eV, 3.5 at 4.3 eV and 3.1 at 6.2 eV.", "Light of 589 nm lies above the direct gap, so the index there is the real part of a complex one, which we haven't tested and which can change fast with the wavelength. The mean index doesn't rise from 656 nm to 486, where it is 2.83 and 1.88, so it has no Abbe number.", "Sunlight (AM1.5G) offers 29.8 mA/cm² above the band gap of 1.48 eV, of which a film 500 nm thick on a mirror, with no reflection at its front, absorbs 24.3. With only the radiative loss of a perfect absorber with that gap, a film's efficiency would be 26.3%. That is as uncertain as the absorption near the edge.", "The shift exceeds the gap that it corrects, so the strength of the absorption near the edge is uncertain. Where that absorption is strong, the index is uncertain too, even at long wavelengths. In a magnet one shift for all transitions is crude, and those within an ion's own shell, which colour many such crystals, are missing.", "The remaining notes are on the crystal's structure and ground state.", "The crystal's relaxation began in space group P1 with 9 atoms in the primitive cell, and ended within 0.03 Å of the higher symmetry of space group P-1.", "The ground state leaves out spin–orbit coupling, which is strong on Ru, and can change or remove the moments, and with them the order and any gap."]}, "run_times": {"this_property": ["HSE06 single point with band energies (18 atoms, 12 k-points, bands at 6 k-points, spin-polarised): 79 s on 16 vCPUs (Intel Xeon).", "r²SCAN+rVV10 single point with independent-particle optics (18 atoms, 84 k-points, 172 bands, k·p interpolation between the k-points, spin-polarised): 4.7 min on 16 vCPUs (Intel Xeon).", "r²SCAN+rVV10 single point with independent-particle optics (18 atoms, 84 k-points, 1 k-point for the optics, 34 empty bands, spin-polarised): 3.5 min on 16 vCPUs (Intel Xeon).", "Together these used 2.5 vCPU-hours."]}}